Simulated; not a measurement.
{"step": "SiBr3N(CH3)2* → SiBr2N(CH3)2* + Br*", "face": "TiSi(210)", "about": "Part of a network of reactions for the thermal atomic layer deposition of TiSi on itself. The slab was cut from the crystal at rev-vdW-DF2's lattice (a = 6.520, b = 3.632, c = 4.994 Å), and is 8.2 Å thick, with its lowest 56% of atoms held and Si outermost. In rev-vdW-DF2 it had the lowest surface energy of 38 endings of 9 low-index faces that aren't polar, each in its smallest cell, at chemical potentials midway between those of the film's equilibria with its two neighbouring solids. In rev-vdW-DF2's tests of this slab with Cl, CO and an adatom, a finer k-mesh than the energies' moved an energy of adsorption by up to 0.005 eV (0.3%), a wider cell (where the site was the same) by 0.006 eV (0.4%), and more held layers by 0.03 eV (1.6%), where the percentages are of those energies' mean size.", "method": "Plane-wave PAW DFT in our DFT code. rev-vdW-DF2 made the structures and vibrations, from starts that learned potentials proposed, and r²SCAN+rVV10, optB88-vdW and RPBE are single points on those structures. optB88-vdW is close kin to rev-vdW-DF2, so their agreement shows little, and RPBE has no dispersion, so it binds large fragments too weakly. A star marks what is adsorbed. Each fragment is alone in its cell on a clean face, where a film that grows is crowded and rough. Energies are electronic, with no zero-point energy unless they say so. The slab is Ti32Si32, with its lowest 36 atoms held, in a cell of 0.97 nm² by 27.5 Å, with a dipole correction. Its k-mesh is 2×2 shifted for structures and 3×3 shifted for energies, which are extrapolated from a Gaussian smearing of 0.2 eV. Each energy had a search for lower electronic states. rev-vdW-DF2's also tested for a magnet, and the other methods have spin only where it found one. Wavenumbers are with the slab held still, so by the reduced mass the stretch of a bond to one of its atoms is too low, by up to about half where that atom is much the lighter. Reactants and products are each at their lowest found, and apart, from runs that aren't among those timed here. For a metal complex that any cycle doses, a whole silane, H2, O2, O3 and N2O, that is only among the forms in which it lands from the gas. Free molecules and solids were relaxed in rev-vdW-DF2 too, in cells and meshes of their own, and each method has one cutoff for them and the slab. Atoms count as bonded within 1.22 times the sum of their covalent radii plus 0.1 Å, and hollows of different stacking aren't told apart.", "search": "The learned potential PET-MAD began 18 scans and 40 guesses with the bonds half made, and refined the lowest, which it also tried at 24 other places. Another learned potential climbed from 32 copies of the lowest tops. DFT tried 3 of the lowest paths, and a lower one may exist. Moves between sites and conformers are taken to be faster than the step. One calculator jumped between all these structures, which is the likely cause of any warning on its trajectory's energy.", "known_errors": ["Against 15 barriers of small molecules on Ru, Rh, Ir and NiAl, derived from measurements (three are those of functionals that match molecular beams, one of them RPBE), the mean absolute error was 0.41 eV (46% of the mean size) in rev-vdW-DF2, 0.50 (55%) in r²SCAN+rVV10, 0.35 (39%) in optB88-vdW and 0.16 (18%) in RPBE. On average rev-vdW-DF2 put the 7 from the gas 0.56 eV (77%) too low, the 5 splittings on the surface 0.29 eV (31%) too low and the 3 recombinations 0.28 eV (22%) too high. In rev-vdW-DF2, 29 differences between them of over 0.2 eV (0.87 on average) were 58% off, and 86% had the right sign. So rev-vdW-DF2 missed our pass mark (0.2 eV and 25%, with differences under 50% off and 85% right in sign). RPBE met it. Trends between faces are barely tested. No measured case had a halogen, a precursor or a large ligand, or was on Mo or a silicide.", "A random 162 steps were searched again on PET-MAD alone, about three times as hard and from another seed. In rev-vdW-DF2 its top was over 0.1 eV lower (about 14% of a typical barrier) in 24, and that much higher in 11. Only 10 of the lower ones were converged saddles that lead to the products, and those were at most 0.5 eV lower.", "As a test of the program alone, VASP made r²SCAN+rVV10 single points on the same structures for 1099 steps of smaller fragments without spin. Its barriers differed from our DFT code's by a mean 0.004 eV (0.6% of their mean size), and by at most 0.03."], "outcome": "The top is a saddle that was converged on DFT's forces, with a negative curvature along its mode. DFT relaxations from its two sides gave the structures before and after it. Those could stop at 0.05 eV/Å, so either may be a shelf and no true minimum. The saddle's mode hardly changes the reacting Si–Br distance, so it's mainly another motion, such as a turn, a slide or an approach to the slab.", "top_above_the_reactants_eV": {"rev-vdW-DF2": 0.26, "r²SCAN+rVV10": 0.33, "optB88-vdW": 0.3, "RPBE": 0.59, "range": "0.33 eV, 89% of their mean size (0.07 eV without RPBE)"}, "top_above_the_free_molecule_eV": {"rev-vdW-DF2": -0.77, "r²SCAN+rVV10": -0.71, "optB88-vdW": -0.85, "RPBE": 0.82, "range": "1.67 eV, 212% of their mean size (0.14 eV without RPBE)", "signs": "differ, but only by RPBE's"}, "reaction_energy_eV": {"rev-vdW-DF2": -1.67, "r²SCAN+rVV10": -1.52, "optB88-vdW": -1.64, "RPBE": -1.31, "range": "0.36 eV, 23% of their mean size (0.15 eV without RPBE)", "signs": "agree"}, "rates": {"about": "By transition-state theory, at kT/h over the highest in free energy of the top and the two sides, with no tunnelling, diffusion or count of equivalent paths. Where two fragments meet, a constant is per site, and is to be multiplied by both coverages. The adsorbate's atoms vibrate harmonically on a rigid slab, with imaginary modes and those under 50 cm⁻¹ raised to that, which understates the entropy of what is loosely bound.", "°C": [200, 300, 400], "forward": {"rev-vdW-DF2_zero_point_change_to_the_top_eV": 0.02, "rev-vdW-DF2_prefactor_over_the_top_at_300_°C_per_s": "2.0e+11", "log10_rate_constant_per_s": {"rev-vdW-DF2": [8.4, 8.9, 9.2], "r²SCAN+rVV10": [7.7, 8.3, 8.7], "optB88-vdW": [7.9, 8.5, 8.9], "RPBE": [4.8, 5.9, 6.7], "range": [3.6, 3.0, 2.5], "range_without_RPBE": [0.7, 0.6, 0.5]}}, "backward": {"rev-vdW-DF2_zero_point_change_to_the_top_eV": 0.05, "rev-vdW-DF2_prefactor_over_the_top_at_300_°C_per_s": "5.7e+10", "log10_rate_constant_per_s": {"rev-vdW-DF2": [-10.3, -6.7, -4.1], "r²SCAN+rVV10": [-9.4, -5.9, -3.5], "optB88-vdW": [-10.4, -6.7, -4.2], "RPBE": [-10.0, -6.4, -3.9], "range": [1.0, 0.8, 0.7], "range_without_RPBE": [1.0, 0.8, 0.7]}}, "from_the_gas": {"about": "Of an ideal gas that is trapped at every collision, and then either leaves or takes this step, on 15 sites a nm².", "collisions_per_site_and_s_at_10_Pa": [4600.0, 4200.0, 3800.0], "log10_chance_per_collision": {"rev-vdW-DF2": [-0.1, -0.6, -1.3], "r²SCAN+rVV10": [-0.2, -0.9, -1.7], "optB88-vdW": [0.0, -0.2, -0.7], "RPBE": [-16.0, -14.3, -13.1], "range": [16.0, 14.1, 12.4], "range_without_RPBE": [0.2, 0.7, 1.0]}}}, "in_rev-vdW-DF2": {"apart": {"SiBr3N(CH3)2*": "Br to 1 Ti", "Br*": "Br to 1 Ti", "SiBr2N(CH3)2*": "Si to 1 Ti; Br to 1 Ti (×2)"}, "along_the_path": {"before": {"eV_against_the_top_on_the_structures_mesh": -0.06, "parting_Si10–Br12_Å": 2.22, "bonded": "N to 1 Ti; Br to 1 Ti"}, "top": {"eV_against_the_top_on_the_structures_mesh": 0.0, "parting_Si10–Br12_Å": 2.27, "bonded": "N to 1 Ti; Br to 1 Ti"}, "after": {"eV_against_the_top_on_the_structures_mesh": -1.26, "parting_Si10–Br12_Å": 4.18, "bonded": "N to 1 Ti; Si to 1 Si and 1 Ti; Br to 1 Ti (×2)"}}, "at_the_top": {"bonds_to_the_slab_Å": {"N5–Ti(s)": [2.4], "Br11–Ti(s)": [2.9]}, "own_bonds_Å": {"C1–N5": 1.5, "N5–C6": 1.5, "N5–Si10": 1.8, "Si10–Br11": 2.29, "Si10–Br12": 2.27, "Si10–Br13": 2.29}, "bader_charge_e": -0.25, "bader_charges_e": {"C1": 0.26, "N5": -1.42, "C6": 0.26, "Si10": 2.38, "Br11": -0.63, "Br12": -0.62, "Br13": -0.63}, "work_function_eV": {"clean": 4.59, "with_it": 4.34}, "d_band_centre_of_the_bonded_atoms_when_clean_eV": 1.05, "largest_move_of_a_slab_atom_Å": 0.23, "wavenumbers_cm-1": "46i 22 32 43 61 70 97 106 126 139 190 202 229 255 287 300 329 388 446 457 625 857 983 1071 1079 1132 1197 1380 1404 1419 1429 1435 1444 2916 2928 2988 2997 3027 3029", "structure_Å": "C1 0.00 0.00 2.68; H2 -0.98 -0.21 2.22; H3 -0.10 -0.02 3.78; H4 0.71 -0.78 2.36; N5 0.45 1.35 2.21; C6 -0.49 2.37 2.75; H7 -0.44 2.40 3.86; H8 -1.51 2.11 2.44; H9 -0.25 3.36 2.34; Si10 2.12 1.70 2.79; Br11 3.59 0.08 2.12; Br12 2.69 3.89 2.99; Br13 2.07 1.21 5.02; Ti(s) 0.48 1.32 -0.19; Ti(s) 3.38 0.00 -0.77"}}, "notes": ["SiBr3N(CH3)2* is taken as it lands from the gas, with no full bond from its Si to the slab. A form with one may be much lower, and may be the one in which it lands on another face.", "In RPBE the reactant lies above the free molecule at this structure, so that method's rates here mean little."], "run_times": ["a search for a fragment's poses with the learned potential PET-MAD (77 atoms): 836 s on 16 vCPUs (Intel Xeon).", "a search for a step's saddles with the learned potential PET-MAD (77 atoms): 1,145 s on 16 vCPUs (Intel Xeon).", "rev-vdW-DF2 search for a saddle and its ends in our DFT code, with the learned potential PET-MAD choosing the steps, 2 runs (77 atoms): 572 to 674 s each on 16 vCPUs (Intel Xeon).", "rev-vdW-DF2 relaxation of a slab in our DFT code (64 atoms): 52 s on 16 vCPUs (Intel Xeon).", "rev-vdW-DF2 single point on a slab in our DFT code, with a search for lower electronic states, 3 runs (64 to 77 atoms): 33 to 312 s each on 16 vCPUs (AMD EPYC, Intel Xeon).", "r²SCAN+rVV10 single point on a slab in our DFT code, with a search for lower electronic states, 2 runs (64 to 77 atoms): 89 to 364 s each on 16 vCPUs (AMD EPYC, Intel Xeon).", "optB88-vdW single point on a slab in our DFT code, with a search for lower electronic states, 2 runs (64 to 77 atoms): 41 to 43 s each on 16 vCPUs (Intel Xeon).", "RPBE single point on a slab in our DFT code, with a search for lower electronic states, 2 runs (64 to 77 atoms): 33 to 38 s each on 16 vCPUs (AMD EPYC).", "searches for saddles and their ends with a learned potential, and not DFT (77 atoms): 41 s on one shared H100.", "rev-vdW-DF2 force constants of an adsorbate by finite differences in our DFT code, 3 runs (77 atoms): 192 to 312 s each on 16 vCPUs (AMD EPYC)."]}